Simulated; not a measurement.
{"formula": "Ti3FeC", "space_group": "Cmcm", "property": "Bader charges", "method": {"name": "r²SCAN, with Bader's analysis of the density", "program": "our DFT code", "known_error": "In our tests on over 100 crystals, our DFT code's and VASP's mean charges of an element differed by 0.01 e in the median, and by about 0.3 e at most, in perchlorates, where our DFT code's match a calculation with all the electrons."}, "notes": ["Sites are numbered by element in the order of the structure's list, and are given only where an element's atoms differ by 0.05 e or more.", "A Bader charge is not an oxidation state: in a salt it's usually smaller, and in an alloy it also counts how the atoms share the space.", "Our own script averages the atoms' charges, and gives any maximum of the density on a bond between two like atoms of a non-metal or metalloid to those atoms.", "Electrons between the atoms, as in an electride, count as an atom's unless the density has a maximum there.", "The remaining notes are on the crystal's structure and ground state.", "r²SCAN puts the magnetic metals Cr, Fe and Co too low in energy beside many of their compounds, so one that has been made can seem unstable, most of all where that element is among its competing phases.", "A non-collinear magnetic order, of which none was calculated, may be lower.", "r²SCAN can give a metal moments that are too large, or that the real one lacks, and can choose the wrong order."], "caution": "The crystal's structure or ground state is in some doubt; see the notes after the results.", "values": {"mean_charges_e": {"Ti": 1.27, "Fe": -1.7, "C": -2.12}, "charges_of_unlike_sites_e": {"Ti1": 1.22, "Ti2": 1.3}, "mean_basin_volumes_Å3": {"Ti": 10.9, "Fe": 21.4, "C": 13.2}}, "structure": {"cell": {"a": 3.039, "b": 10.86, "c": 8.146}, "sites": [["Ti", "4c", 0, 0.0518, 0.25], ["Ti", "8f", 0, 0.3697, 0.0476], ["Fe", "4c", 0, 0.7415, 0.25], ["C", "4a", 0, 0, 0]], "relaxed_in": "r²SCAN", "starting_structure": "a guess, made by putting other elements into a known structure and scaling its cell"}, "ground_state": {"method": "r²SCAN", "program": "our DFT code", "energy_above_hull_meV_per_atom": 142, "magnetic_order": "antiferromagnetic"}, "notes_on_the_results": {"notes": ["The remaining notes are on the crystal's structure and ground state.", "In its magnetic order, a distortion strains the crystal by up to 0.5% and shifts atoms by up to 0.03 Å, which is averaged out in the structure that is given."]}, "run_times": {"this_property": ["Our DFT code, r²SCAN single point with Bader charges (20 atoms, 320 k-points, spin-polarised): 2.1 min on 16 vCPUs (AMD EPYC)."]}}